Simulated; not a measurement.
{"material": "ZrO2 with La on 6.25% of the cation sites and compensating vacancies on 1.56% of the O sites, with the dopants filling adjacent cation planes in turn, normal to the polar phase's b axis, stress-free", "series": ["ZrO2 with 2 La on cation sites and 1 anion vacancy, in a cell of 32 formula units, stress-free: the dopants' arrangement changes", "ZrO2 with 2 X on cation sites and 1 anion vacancy, in a cell of 32 formula units, with the dopants filling adjacent cation planes in turn, normal to the polar phase's b axis, stress-free: the element X changes", "ZrO2 with 2n La on cation sites and n anion vacancies, in a cell of 32 formula units, with the dopants filling adjacent cation planes in turn, normal to the polar phase's b axis, stress-free: the number n changes"], "method": "Plane-wave PAW DFT in our DFT code, with static nuclei, in a neutral periodic cell of 32 formula units, Zr30La2O63. Structures were searched with the learned potential PET-MAD, which also proposed the steps, and relaxed on r²SCAN+rVV10's forces at the k-point (¼, ¼, ¼). Values in r²SCAN, PBEsol and LDA are each relaxed again in that functional, on its own lattice, and HSE06's are single points on the r²SCAN+rVV10 structures. Energies, gaps and charges are taken on four k-points that include Γ, after a search for lower electronic states, which also tries spin in the main method, and in the others if the gap is narrow. A gap is between the last filled and the first empty level there, a defect's included. The smooth cutoff is centred at 570 eV, or 510 eV in HSE06. The cell's edges are free and its angles held, but for the monoclinic phase's own. The polar phase's long axis is a, its polar and spacer layers alternate along b, and its polar axis is c. Space groups are those of the pure oxides. Each phase was tested for a plateau by relaxing its atoms further, towards 0.001 eV/Å, and then its cell if they moved, and any fall of over 0.5 meV per formula unit was kept. Coordinations are Hoppe's effective ones, with their weighted bond lengths. PET-MAD tried each compensating vacancy or guest anion on each site in turn, separately in each stress-free phase. The search for the tetragonal phase leans against forms in which Hf and Zr lose their eighth bond, and of two searches for a sevenfold phase, one that keeps it whole is preferred to one that half collapses. Two cells' levels are lined up by the mean electrostatic potential at their O atoms. There is no vibrational, surface or interface energy.", "known_errors": ["The checks against measurements give mean differences, for r²SCAN+rVV10 unless another method is named. Our marks were set beforehand. A value's is in brackets, and changes between compositions or stresses have to be within 50% of their size, with 80% going the right way.", "The polar phase's lattice constants, against measured ones of HfO2 with Ce, Y or Zr and of ZrO2: 0.6% off on 16 values (mark 1%). This met our marks.", "The HSE06 gap, against a film of Hf0.5Zr0.5O2: 6% too high on 1 value (mark 10%). This met our marks.", "The tetragonal phase's energy over the monoclinic's at 0 K, against the heats of that change in hot HfO2 and ZrO2: 28% too high on 2 values (mark 30%); the change is 98% off. This missed our marks.", "Whether the dopants with which one lab found a high remanent polarisation (Y, La, Sr, Ba, Nd, Sm and Er) favour polar over monoclinic HfO2, at 6.25%, more than those with a low one (Al, Ga, In, Mg, Co and Ni): 42 of 42 pairs go the right way. This met our marks. The order within either group wasn't tested.", "Which way HfO2's phases move with more Y, Sr, Ba, Mg or Ce, against experiment: 5 of 6 go the right way. This met our marks. The wrong one is Mg's.", "Other dopants weren't checked, nor the effects of vacancies or strain.", "VASP's r²SCAN+rVV10 differs by 6% on 23 energies (of 36 meV per formula unit on average).", "In undoped crystals, on 33 energies (of 47 meV per formula unit on average), the differences from the RPA are 6% for r²SCAN+rVV10, 33% for r²SCAN, 13% for PBEsol, 35% for LDA and 50% for HSE06.", "A doped cell's stress-free phases are searched twice, the second time harder. So a lower form may remain.", "Another quasi-random arrangement of the dopants changed 84 energies between phases by 24% on average, and 28 meV per formula unit at most."], "energy_over_the_polar_phase_meV_per_formula_unit": {"monoclinic (P2₁/c)": {"r²SCAN+rVV10": -13.9, "r²SCAN": -27.5, "PBEsol": -30.1, "LDA": -17.5, "HSE06": -36.8, "methods_agree_on_the_sign": "yes"}, "antipolar orthorhombic (Pbca)": {"r²SCAN+rVV10": -11.6, "r²SCAN": -7.9, "PBEsol": -8.9, "LDA": -11.0, "HSE06": -5.5, "methods_agree_on_the_sign": "yes"}, "tetragonal (P4₂/nmc)": {"r²SCAN+rVV10": 8.2, "r²SCAN": 12.3, "PBEsol": 5.2, "LDA": -12.5, "HSE06": 11.5, "methods_agree_on_the_sign": "no"}}, "lowest_of_these": {"r²SCAN+rVV10": "monoclinic", "r²SCAN": "monoclinic", "PBEsol": "monoclinic", "LDA": "monoclinic", "HSE06": "monoclinic"}, "changes": {"from": "ZrO2 with La on 6.25% of the cation sites and compensating vacancies on 1.56% of the O sites, stress-free", "the polar phase's own energy, in meV per formula unit": {"r²SCAN+rVV10": 0.7, "r²SCAN": 0.8, "PBEsol": 1.0, "LDA": 1.0, "HSE06": 0.9, "methods_agree_on_the_sign": "too close to tell"}, "the monoclinic (P2₁/c) phase's energy over the polar phase's, in meV per formula unit": {"r²SCAN+rVV10": -4.2, "r²SCAN": -3.9, "PBEsol": -3.6, "LDA": -3.8, "HSE06": -3.2, "methods_agree_on_the_sign": "yes"}, "the antipolar orthorhombic (Pbca) phase's energy over the polar phase's, in meV per formula unit": {"r²SCAN+rVV10": -5.5, "r²SCAN": -5.5, "PBEsol": -4.9, "LDA": -4.9, "HSE06": -5.6, "methods_agree_on_the_sign": "yes"}, "the tetragonal (P4₂/nmc) phase's energy over the polar phase's, in meV per formula unit": {"r²SCAN+rVV10": 7.9, "r²SCAN": 8.2, "PBEsol": 5.6, "LDA": 3.5, "HSE06": 7.4, "methods_agree_on_the_sign": "yes"}, "the polar phase's gap, in eV": {"r²SCAN+rVV10": 0.02, "r²SCAN": 0.04, "PBEsol": 0.02, "LDA": 0.01, "HSE06": 0.03, "methods_agree_on_the_sign": "too close to tell"}, "the polar phase's last filled and first empty levels, in eV": {"HSE06": [0.06, 0.09]}}, "phases": {"polar orthorhombic (Pca2₁)": {"search": "PET-MAD relaxed 91 starts, of which 91 kept this phase, and r²SCAN+rVV10 refined 7.", "r²SCAN+rVV10": {"a_b_c_A": [5.3, 5.089, 5.124], "volume_per_cation_site_A3": 34.55, "by_element": {"La": {"coordination": 6.9, "bond_A": 2.409, "bader_charge_e": 2.14}, "Zr": {"coordination": 6.6, "bond_A": 2.144, "bader_charge_e": 2.68}, "O": {"coordination": 3.3, "bond_A": 2.148, "bader_charge_e": -1.35}}, "mean_anion_shifts_from_fluorite_A": {"tetragonal_along_a": 0.354, "polar_along_c": 0.275, "antipolar_along_c": 0.273}, "rms_shift_from_the_pure_phase_A": 0.14}, "r²SCAN": {"a_b_c_A": [5.318, 5.101, 5.139]}, "PBEsol": {"a_b_c_A": [5.285, 5.079, 5.112]}, "LDA": {"a_b_c_A": [5.239, 5.044, 5.072]}, "gap_eV": {"r²SCAN+rVV10": 3.86, "r²SCAN": 3.92, "PBEsol": 3.42, "LDA": 3.39, "HSE06": 4.94}, "lowest_sites_found": [{"what": "anion vacancy", "bonded_sites": ["La", "Zr", "Zr"], "nearest_dopant_A": 2.0}]}, "monoclinic (P2₁/c)": {"search": "PET-MAD relaxed 91 starts, of which 91 kept this phase, and r²SCAN+rVV10 refined 8.", "r²SCAN+rVV10": {"a_b_c_A": [5.297, 5.149, 5.263], "angles_deg": [90.0, 90.0, 98.4], "volume_per_cation_site_A3": 35.5, "by_element": {"La": {"coordination": 6.4, "bond_A": 2.38, "bader_charge_e": 2.14}, "Zr": {"coordination": 6.6, "bond_A": 2.141, "bader_charge_e": 2.68}, "O": {"coordination": 3.3, "bond_A": 2.147, "bader_charge_e": -1.34}}}, "r²SCAN": {"a_b_c_A": [5.341, 5.178, 5.26], "angles_deg": [90.0, 90.0, 98.8]}, "PBEsol": {"a_b_c_A": [5.306, 5.153, 5.243], "angles_deg": [90.0, 90.0, 99.0]}, "LDA": {"a_b_c_A": [5.246, 5.108, 5.211], "angles_deg": [90.0, 90.0, 98.8]}, "gap_eV": {"r²SCAN+rVV10": 3.91, "r²SCAN": 3.98, "PBEsol": 3.47, "LDA": 3.4, "HSE06": 4.95}, "last_filled_and_first_empty_levels'_shifts_from_the_polar_phase_eV": {"HSE06": [-0.07, -0.06]}, "lowest_sites_found": [{"what": "anion vacancy", "bonded_sites": ["La", "Zr", "Zr"], "nearest_dopant_A": 2.1}]}, "antipolar orthorhombic (Pbca)": {"search": "PET-MAD relaxed 91 starts, of which 91 kept this phase, and r²SCAN+rVV10 refined 2.", "r²SCAN+rVV10": {"a_b_c_A": [5.286, 5.064, 5.126], "volume_per_cation_site_A3": 34.3, "by_element": {"La": {"coordination": 6.8, "bond_A": 2.409, "bader_charge_e": 2.14}, "Zr": {"coordination": 6.7, "bond_A": 2.147, "bader_charge_e": 2.68}, "O": {"coordination": 3.3, "bond_A": 2.151, "bader_charge_e": -1.35}}}, "r²SCAN": {"a_b_c_A": [5.297, 5.078, 5.141]}, "PBEsol": {"a_b_c_A": [5.273, 5.053, 5.113]}, "LDA": {"a_b_c_A": [5.233, 5.018, 5.071]}, "gap_eV": {"r²SCAN+rVV10": 4.06, "r²SCAN": 4.12, "PBEsol": 3.57, "LDA": 3.51, "HSE06": 5.15}, "last_filled_and_first_empty_levels'_shifts_from_the_polar_phase_eV": {"HSE06": [-0.04, 0.16]}, "lowest_sites_found": [{"what": "anion vacancy", "bonded_sites": ["La", "Zr", "Zr"], "nearest_dopant_A": 2.0}]}, "tetragonal (P4₂/nmc)": {"search": "PET-MAD relaxed 91 starts, of which 83 kept this phase, and r²SCAN+rVV10 refined 12.", "r²SCAN+rVV10": {"a_b_c_A": [5.203, 5.128, 5.125], "volume_per_cation_site_A3": 34.19, "by_element": {"La": {"coordination": 7.5, "bond_A": 2.42, "bader_charge_e": 2.15}, "Zr": {"coordination": 6.7, "bond_A": 2.154, "bader_charge_e": 2.69}, "O": {"coordination": 3.4, "bond_A": 2.163, "bader_charge_e": -1.35}}, "rms_shift_from_the_pure_phase_A": 0.24, "share_of_Hf_and_Zr_with_eight_bonds_of_those_that_vacancies_allow": 0.76}, "r²SCAN": {"a_b_c_A": [5.229, 5.142, 5.136]}, "PBEsol": {"a_b_c_A": [5.18, 5.116, 5.112]}, "LDA": {"a_b_c_A": [5.096, 5.1, 5.075]}, "gap_eV": {"r²SCAN+rVV10": 4.36, "r²SCAN": 4.39, "PBEsol": 3.86, "LDA": 3.85, "HSE06": 5.5}, "last_filled_and_first_empty_levels'_shifts_from_the_polar_phase_eV": {"HSE06": [-0.06, 0.49]}, "lowest_sites_found": [{"what": "anion vacancy", "bonded_sites": ["La", "Zr", "Zr", "Zr"], "nearest_dopant_A": 2.4}]}, "non-polar orthorhombic (Pbcn)": {"search": "PET-MAD relaxed 171 starts, of which 27 kept this phase, and r²SCAN+rVV10 refined 6.", "not_found": "In r²SCAN+rVV10 it relaxed to a structure nearer to the tetragonal phase. It ended 0.25 Å rms from the pure tetragonal phase, with 2 atoms over 0.7 Å from its sites, and 15% of the way to the antipolar phase. That end lies at +8.2 meV per formula unit from the polar phase."}}, "r²SCAN+rVV10_structure_of_the_polar_phase": {"cell_A": [[10.6, 0.0, 0.0], [0.0, 10.179, 0.0], [0.0, 0.0, 10.248]], "fractional_positions": {"La": "0.0076 0.9990 0.0055; 0.0049 0.9913 0.4974", "Zr": "0.9856 0.2495 0.2522; 0.9883 0.2423 0.7507; 0.0169 0.5056 0.9962; 0.0199 0.5126 0.5030; 0.9888 0.7317 0.2354; 0.9854 0.7332 0.7494; 0.2380 0.0129 0.2570; 0.2362 0.0097 0.7512; 0.2648 0.2391 0.9996; 0.2621 0.2416 0.5002; 0.2369 0.5098 0.2508; 0.2377 0.5082 0.7517; 0.2726 0.7419 0.9986; 0.2736 0.7443 0.5042; 0.5170 0.0107 0.9985; 0.5175 0.0127 0.4992; 0.4840 0.2437 0.2481; 0.4841 0.2415 0.7506; 0.5150 0.5073 0.0018; 0.5107 0.5054 0.4998; 0.4856 0.7456 0.2487; 0.4872 0.7430 0.7523; 0.7363 0.0157 0.2432; 0.7377 0.0132 0.7457; 0.7650 0.2463 0.0004; 0.7646 0.2481 0.5011; 0.7340 0.5132 0.2517; 0.7337 0.5034 0.7506; 0.7627 0.7385 0.9953; 0.7455 0.7390 0.5100", "O": "0.1401 0.1491 0.1326; 0.1217 0.1591 0.3750; 0.1359 0.1441 0.6274; 0.1268 0.1538 0.8711; 0.0680 0.4183 0.1815; 0.1860 0.4170 0.4318; 0.0680 0.4131 0.6791; 0.1861 0.4117 0.9321; 0.1347 0.6503 0.1231; 0.1108 0.6541 0.3779; 0.1396 0.6449 0.6251; 0.1181 0.6412 0.8745; 0.0606 0.9139 0.2377; 0.2070 0.9140 0.4424; 0.0769 0.9018 0.7030; 0.2008 0.9064 0.9325; 0.3865 0.1091 0.1255; 0.3683 0.1097 0.3760; 0.3879 0.1068 0.6240; 0.3700 0.1049 0.8761; 0.3193 0.3466 0.1797; 0.4320 0.3422 0.4271; 0.3172 0.3414 0.6800; 0.4334 0.3415 0.9294; 0.3862 0.6081 0.1268; 0.3641 0.6108 0.3758; 0.3877 0.6064 0.6277; 0.3694 0.6061 0.8753; 0.3181 0.8443 0.1808; 0.4479 0.8420 0.4288; 0.3287 0.8429 0.6817; 0.4430 0.8381 0.9314; 0.6315 0.1487 0.1221; 0.6135 0.1434 0.3737; 0.6347 0.1436 0.6234; 0.6146 0.1422 0.8721; 0.5693 0.4123 0.1806; 0.6840 0.4161 0.4298; 0.5674 0.4044 0.6753; 0.6799 0.4084 0.9269; 0.6352 0.6463 0.1294; 0.6091 0.6431 0.3786; 0.6308 0.6390 0.6312; 0.6169 0.6421 0.8781; 0.5721 0.9110 0.1770; 0.7094 0.9108 0.4199; 0.5823 0.8997 0.6656; 0.6859 0.9095 0.9213; 0.8751 0.1244 0.1325; 0.8581 0.1258 0.3708; 0.8789 0.1194 0.6288; 0.8580 0.1177 0.8700; 0.8179 0.3549 0.1752; 0.9296 0.3585 0.4236; 0.8210 0.3476 0.6764; 0.9369 0.3392 0.9309; 0.8821 0.6062 0.1190; 0.8633 0.6477 0.3724; 0.8801 0.6091 0.6189; 0.8661 0.5930 0.8708; 0.8300 0.8532 0.1631; 0.8363 0.8543 0.6516; 0.9222 0.8192 0.9139"}}, "run_times": ["one phase's search with PET-MAD, and its r²SCAN+rVV10 relaxations in our DFT code, 10 runs (95 atoms): 264 to 3,582 s each on 8 vCPUs (AMD EPYC, Intel Xeon).", "tighter r²SCAN+rVV10 relaxations of the phases in our DFT code, 4 runs (95 atoms): 39 to 151 s each on 8 vCPUs (AMD EPYC, Intel Xeon).", "r²SCAN+rVV10 single points in our DFT code, with a search for lower electronic states and Bader charges (95 atoms): 6,460 s on 8 vCPUs (Intel Xeon).", "the phases, bands and saddle relaxed again in r²SCAN, in our DFT code, with steps from PET-MAD (95 atoms): 6,901 s on 8 vCPUs (Intel Xeon).", "tighter r²SCAN relaxations of the phases in our DFT code (95 atoms): 548 s on 8 vCPUs (Intel Xeon).", "r²SCAN single points in our DFT code, with a search for lower electronic states (95 atoms): 806 s on 8 vCPUs (Intel Xeon).", "the phases, bands and saddle relaxed again in PBEsol, in our DFT code, with steps from PET-MAD (95 atoms): 6,370 s on 8 vCPUs (Intel Xeon).", "tighter PBEsol relaxations of the phases in our DFT code (95 atoms): 191 s on 8 vCPUs (Intel Xeon).", "PBEsol single points in our DFT code, with a search for lower electronic states (95 atoms): 194 s on 8 vCPUs (Intel Xeon).", "the phases, bands and saddle relaxed again in LDA, in our DFT code, with steps from PET-MAD (95 atoms): 6,567 s on 8 vCPUs (Intel Xeon).", "tighter LDA relaxations of the phases in our DFT code (95 atoms): 266 s on 8 vCPUs (AMD EPYC).", "LDA single points in our DFT code, with a search for lower electronic states (95 atoms): 228 s on 8 vCPUs (Intel Xeon).", "HSE06 single points in our DFT code, with a search for lower electronic states (95 atoms): 57 s on one H100."]}